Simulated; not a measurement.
{"formula": "Sc3NiAl2", "space_group": "P4/mmm", "property": "optical response and colour of a metal", "method": {"name": "r²SCAN", "program": "dft", "known_error": "In our tests on 21 metals, its reflectance near 633 nm missed the measured one by 4 percentage points in the median, but by 19 to 28 in copper, TiN and AuAl₂, and in an earlier test by 38 in VN."}, "notes": ["The spectrum is that of independent particles, without local fields or spin–orbit coupling. The free electrons' damping isn't calculated, but taken as 0.1 eV. The transitions between bands are smeared by 0.1 eV, and their lifetimes, which would smooth peaks and dips, are left out.", "A reflectance is a flat surface's at normal incidence, and the colour is that of its mirror reflection in daylight. They and ε are means over polarisations. The film is free-standing and has that mean ε, and the sunlight is AM1.5G. The sphere is far smaller than the wavelength, and a value for a range is a mean over photon energy. The dip is the lowest clear local minimum from 390 to 750 nm, and its place is only rough.", "The lowest plasmon is taken as the first energy at which ε₁ rises through zero with an ε₂ under 2, or under 5 if that zero is sharp. The strongest peak of energy loss can lie far higher. Over 8 eV ε₁ often grazes zero, so the plasmon can be many eV wide, and another zero could have counted. Its energy hasn't been tested against measurement."], "structure": {"cell": {"a": 3.258, "c": 10.201}, "sites": [["Sc", "1a", 0, 0, 0], ["Sc", "2g", 0, 0, 0.3541], ["Ni", "1d", 0.5, 0.5, 0.5], ["Al", "2h", 0.5, 0.5, 0.1763]], "relaxed_in": "r²SCAN", "starting_structure": "a calculated one from the Alexandria database"}, "values": {"unscreened_plasma_energy_of_free_electrons_eV": 3.52, "least_unscreened_plasma_energy_over_polarisations_eV": 2.94, "polarisation_of_plasmon_and_onset": "across c", "lowest_plasmon_eV": 14.39, "interband_onset_eV": null, "reflectance_percent": {"450 nm": 47, "550 nm": 52, "633 nm": 53, "650 nm": 53}, "permittivity_at_633_nm": {"ε1": 2.4, "ε2": 20}, "dip_in_reflectance": {"wavelength_nm": 440, "reflectance_percent": 47}, "interband_ε2": {"0.5 eV": 50, "0.75 eV": 31, "1 eV": 31, "1.25 eV": 23, "1.5 eV": 24, "2 eV": 20, "3 eV": 15, "5 eV": 6.5}, "colour_CIELAB": {"L*": 77, "a*": -2, "b*": 4, "C*": 4}, "sunlight_absorbed_by_an_opaque_piece_percent": 45, "daylight_through_a_10_nm_film_percent": 23, "width_of_hyperbolic_range_eV": 0.0, "absorption_of_a_small_sphere_in_water_um2_per_um3": {"400 to 700 nm": 15, "700 to 1350 nm": 5.4}, "mean_interband_ε2_from_800_to_2500_nm": 30}, "ground_state": {"method": "r²SCAN", "program": "dft", "energy_above_hull_meV_per_atom": 55, "magnetic_order": "none"}, "notes_on_the_results": {"notes": ["The free electrons' plasma energy is 3.52 eV (3.8 across c and 2.9 along c). The plasmon is given for light polarised across c, where the crystal conducts best. That polarisation's ε₁ first rises through zero at 0.87 eV, but with an ε₂ of 23 that is too damped to count as a plasmon. The lowest zero that is sharp, or has little loss, is the plasmon at 14.39 eV.", "Up to 8 eV, the mean ε₂ of the transitions between bands has local peaks of 52 at 0.5 eV and 8.4 at 6.0 eV. For light polarised across c, the ε₂ of the transitions between bands is already over 1 at 0.3 eV, the lowest energy that is looked at, so no onset is given. A clear window, in which it stays under 1 just above the plasmon, is looked for only where the plasmon lies under 5 eV.", "At 633 nm, by axis, ε is 5.3 + 21i across c and −3.3 + 18i along c. Depending on the polarisation, it reflects 51% across c and 56% along c, a contrast of 5 points.", "The absorption of a small sphere of it in water has no strong, clear peak between 0.5 and 5 eV, but rises to 80 μm² per μm³ by 5 eV. The sphere's plasmon needs ε₁ near −3.5 and a small ε₂.", "From 1.60 eV to 2.42 eV, ε₁ is negative for one polarisation and positive for another, and that is the widest of several such stretches. But to count as hyperbolic it has to be larger in size than ε₂ in both, and no such range is 0.05 eV wide. Within that stretch it comes nearest at 1.88 eV, where ε is 5.6 + 20i across c and −4.8 + 20i along c."]}, "run_times": {"this_property": ["r²SCAN single point with independent-particle optics (6 atoms, 588 k-points, 147-point k-mesh for the optics, 84 bands, k·p interpolation between the k-points): 35 s on 4 vCPUs (AMD EPYC)."]}}